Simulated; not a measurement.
{"series": "Ions by the loss of F from WFₙCl, in the gas", "what_changes": "the number of F ligands, n", "about": "These values are gathered from the members' own records, and the series may have further members that aren't given here. A pair of members is compared in the methods that have both. The methods disagree on it if two put it in opposite orders, each by more than any stated margin, and it's otherwise too close to tell if one is within that margin. Signs are counted likewise. A percentage is null where the mean size is within the margin. Agreement between methods doesn't show that they're right.", "quantities": [{"quantity": "the threshold at 0 K of dissociative attachment, with the electron on what is lost, in eV", "methods_and_checks": ["A threshold is the least energy that an electron has to bring for the parts at rest, with no barrier or resonance calculated, and a negative one means that the step gives out energy. Single points in PySCF, in a triple-zeta basis with diffuse functions (quadruple zeta for CCSD(T)), on ωB97X-D3(BJ) structures, with a shared spin–orbit shift and, unless the value is vertical, zero-point energy. A member may never have been made. Each ion has the lowest form that any start reached. Other isomers weren't searched for, and may lie lower. Thresholds of attachment aren't checked against measurements."], "members": [{"member": "e⁻ + WFCl → WCl + F⁻", "note": "The methods disagree on the spin of WFCl: the quintet is lower in PBE0-D3(BJ) and r²SCAN-D4, by up to 0.44 eV. The relaxed WFCl is taken as the triplet in every method. The methods disagree on the spin of WFCl: the singlet is lower in r²SCAN-D4, by up to 0.13 eV. The relaxed WFCl is taken as the triplet in every method. Its own record has more doubts.", "ωB97M-V": 2.9, "PBE0-D3(BJ)": 2.42, "r²SCAN-D4": 2.37, "B2GP-PLYP-D3(BJ)": 2.8, "CCSD(T)": 2.68}, {"member": "e⁻ + WF2Cl → WFCl + F⁻", "note": "The methods disagree on the spin of WFCl: the quintet is lower in PBE0-D3(BJ) and r²SCAN-D4, by up to 0.44 eV. The relaxed WFCl is taken as the triplet in every method. The methods disagree on the spin of WFCl: the singlet is lower in r²SCAN-D4, by up to 0.13 eV. The relaxed WFCl is taken as the triplet in every method.", "ωB97M-V": 2.03, "PBE0-D3(BJ)": 2.45, "r²SCAN-D4": 2.71, "B2GP-PLYP-D3(BJ)": 2.11, "CCSD(T)": 2.12}, {"member": "e⁻ + WF3Cl → WF2Cl + F⁻", "note": "The triplet of WF3Cl lies too close to its singlet to be sure of its spin.", "ωB97M-V": 1.85, "PBE0-D3(BJ)": 1.69, "r²SCAN-D4": 2.02, "B2GP-PLYP-D3(BJ)": 1.83, "CCSD(T)": 1.8}, {"member": "e⁻ + WF4Cl → WF3Cl + F⁻", "note": "The triplet of WF3Cl lies too close to its singlet to be sure of its spin.", "ωB97M-V": 1.45, "PBE0-D3(BJ)": 1.66, "r²SCAN-D4": 1.75, "B2GP-PLYP-D3(BJ)": 1.49, "CCSD(T)": 1.41}, {"member": "e⁻ + WF5Cl → WF4Cl + F⁻", "ωB97M-V": 1.19, "PBE0-D3(BJ)": 1.37, "r²SCAN-D4": 1.76, "B2GP-PLYP-D3(BJ)": 1.35, "CCSD(T)": 1.28}], "agreement": {"margin": 0.05, "all methods": {"on_each_member's_sign": {"agree": 5, "disagree": 0}, "on_each_pair's_order": {"agree": 7, "disagree": 1, "too_close_to_tell": 2}}, "PBE0-D3(BJ) against ωB97M-V": {"on_each_member's_sign": {"agree": 5, "disagree": 0}, "on_each_pair's_order": {"agree": 8, "disagree": 0, "too_close_to_tell": 2}, "mean_difference": 0.034, "mean_absolute_difference_as_percent_of_the_mean_size": 15.4, "mean_absolute_difference_in_changes_between_members_as_percent_of_their_mean_size": 54.3}, "r²SCAN-D4 against ωB97M-V": {"on_each_member's_sign": {"agree": 5, "disagree": 0}, "on_each_pair's_order": {"agree": 8, "disagree": 1, "too_close_to_tell": 1}, "mean_difference": 0.238, "mean_absolute_difference_as_percent_of_the_mean_size": 23.9, "mean_absolute_difference_in_changes_between_members_as_percent_of_their_mean_size": 70.5}, "B2GP-PLYP-D3(BJ) against ωB97M-V": {"on_each_member's_sign": {"agree": 5, "disagree": 0}, "on_each_pair's_order": {"agree": 10, "disagree": 0}, "mean_difference": 0.032, "mean_absolute_difference_as_percent_of_the_mean_size": 4.2, "mean_absolute_difference_in_changes_between_members_as_percent_of_their_mean_size": 15.5}, "CCSD(T) against ωB97M-V": {"on_each_member's_sign": {"agree": 5, "disagree": 0}, "on_each_pair's_order": {"agree": 10, "disagree": 0}, "mean_difference": -0.026, "mean_absolute_difference_as_percent_of_the_mean_size": 5.2, "mean_absolute_difference_in_changes_between_members_as_percent_of_their_mean_size": 19.0}}}, {"quantity": "the threshold at 0 K of dissociative ionisation, in eV", "methods_and_checks": ["A threshold is the least energy that an electron has to bring for the parts at rest, with no barrier or resonance calculated, and a negative one means that the step gives out energy. Single points in PySCF, in a triple-zeta basis with diffuse functions (quadruple zeta for CCSD(T)), on ωB97X-D3(BJ) structures, with a shared spin–orbit shift and, unless the value is vertical, zero-point energy. A member may never have been made. Each ion has the lowest form that any start reached. Other isomers weren't searched for, and may lie lower. The check that follows covers only the members that are marked as within it. On 16 measured thresholds of dissociative ionisation (of halomethanes, three hydrides and three carbonyls), ωB97M-V is off by a mean of 0.25 eV (2.1%), which passes the limit of 3% that was set beforehand, as do its trends."], "members": [{"member": "e⁻ + WFCl → WCl⁺ + F + 2 e⁻", "note": "The methods disagree on the spin of WFCl: the quintet is lower in PBE0-D3(BJ) and r²SCAN-D4, by up to 0.44 eV. The relaxed WFCl is taken as the triplet in every method. The methods disagree on the spin of WFCl: the singlet is lower in r²SCAN-D4, by up to 0.13 eV. The relaxed WFCl is taken as the triplet in every method.", "ωB97M-V": 14.15, "PBE0-D3(BJ)": 13.62, "r²SCAN-D4": 13.64, "B2GP-PLYP-D3(BJ)": 14.0, "CCSD(T)": 13.93}, {"member": "e⁻ + WF2Cl → WFCl⁺ + F + 2 e⁻", "ωB97M-V": 13.84, "PBE0-D3(BJ)": 13.72, "r²SCAN-D4": 13.81, "B2GP-PLYP-D3(BJ)": 13.75, "CCSD(T)": 13.73}, {"member": "e⁻ + WF3Cl → WF2Cl⁺ + F + 2 e⁻", "note": "The triplet of WF3Cl lies too close to its singlet to be sure of its spin. The singlet of WF2Cl⁺ lies too close to its triplet to be sure of its spin.", "ωB97M-V": 13.59, "PBE0-D3(BJ)": 13.3, "r²SCAN-D4": 13.56, "B2GP-PLYP-D3(BJ)": 13.51, "CCSD(T)": 13.56}, {"member": "e⁻ + WF4Cl → WF3Cl⁺ + F + 2 e⁻", "ωB97M-V": 13.41, "PBE0-D3(BJ)": 13.25, "r²SCAN-D4": 13.35, "B2GP-PLYP-D3(BJ)": 13.34, "CCSD(T)": 13.39}, {"member": "e⁻ + WF5Cl → WF4Cl⁺ + F + 2 e⁻", "ωB97M-V": 13.53, "PBE0-D3(BJ)": 13.4, "r²SCAN-D4": 13.57, "B2GP-PLYP-D3(BJ)": 13.47, "CCSD(T)": 13.53}], "agreement": {"margin": 0.05, "all methods": {"on_each_member's_sign": {"agree": 5, "disagree": 0}, "on_each_pair's_order": {"agree": 7, "disagree": 2, "too_close_to_tell": 1}}, "PBE0-D3(BJ) against ωB97M-V": {"on_each_member's_sign": {"agree": 5, "disagree": 0}, "on_each_pair's_order": {"agree": 7, "disagree": 2, "too_close_to_tell": 1}, "mean_difference": -0.246, "mean_absolute_difference_as_percent_of_the_mean_size": 1.8, "mean_absolute_difference_in_changes_between_members_as_percent_of_their_mean_size": 54.7}, "r²SCAN-D4 against ωB97M-V": {"on_each_member's_sign": {"agree": 5, "disagree": 0}, "on_each_pair's_order": {"agree": 8, "disagree": 1, "too_close_to_tell": 1}, "mean_difference": -0.118, "mean_absolute_difference_as_percent_of_the_mean_size": 1.0, "mean_absolute_difference_in_changes_between_members_as_percent_of_their_mean_size": 63.1}, "B2GP-PLYP-D3(BJ) against ωB97M-V": {"on_each_member's_sign": {"agree": 5, "disagree": 0}, "on_each_pair's_order": {"agree": 9, "disagree": 0, "too_close_to_tell": 1}, "mean_difference": -0.09, "mean_absolute_difference_as_percent_of_the_mean_size": 0.7, "mean_absolute_difference_in_changes_between_members_as_percent_of_their_mean_size": 11.2}, "CCSD(T) against ωB97M-V": {"on_each_member's_sign": {"agree": 5, "disagree": 0}, "on_each_pair's_order": {"agree": 9, "disagree": 0, "too_close_to_tell": 1}, "mean_difference": -0.076, "mean_absolute_difference_as_percent_of_the_mean_size": 0.6, "mean_absolute_difference_in_changes_between_members_as_percent_of_their_mean_size": 29.6}}}, {"quantity": "the threshold at 0 K of dissociative attachment, with the electron on what remains, in eV", "methods_and_checks": ["A threshold is the least energy that an electron has to bring for the parts at rest, with no barrier or resonance calculated, and a negative one means that the step gives out energy. Single points in PySCF, in a triple-zeta basis with diffuse functions (quadruple zeta for CCSD(T)), on ωB97X-D3(BJ) structures, with a shared spin–orbit shift and, unless the value is vertical, zero-point energy. A member may never have been made. Each ion has the lowest form that any start reached. Other isomers weren't searched for, and may lie lower. Thresholds of attachment aren't checked against measurements."], "members": [{"member": "e⁻ + WFCl → WCl⁻ + F", "note": "The methods disagree on the spin of WFCl: the quintet is lower in PBE0-D3(BJ) and r²SCAN-D4, by up to 0.44 eV. The relaxed WFCl is taken as the triplet in every method. The methods disagree on the spin of WFCl: the singlet is lower in r²SCAN-D4, by up to 0.13 eV. The relaxed WFCl is taken as the triplet in every method.", "ωB97M-V": 4.55, "PBE0-D3(BJ)": 4.29, "r²SCAN-D4": 4.38, "B2GP-PLYP-D3(BJ)": 4.6, "CCSD(T)": 4.35}, {"member": "e⁻ + WF2Cl → WFCl⁻ + F", "note": "The methods disagree on the spin of WFCl⁻: the sextet is lower in r²SCAN-D4, by up to 0.02 eV. The relaxed WFCl⁻ is taken as the quartet in every method.", "ωB97M-V": 3.82, "PBE0-D3(BJ)": 4.04, "r²SCAN-D4": 4.35, "B2GP-PLYP-D3(BJ)": 3.92, "CCSD(T)": 3.81}, {"member": "e⁻ + WF3Cl → WF2Cl⁻ + F", "note": "The triplet of WF3Cl lies too close to its singlet to be sure of its spin.", "ωB97M-V": 3.83, "PBE0-D3(BJ)": 3.74, "r²SCAN-D4": 4.12, "B2GP-PLYP-D3(BJ)": 3.83, "CCSD(T)": 3.74}, {"member": "e⁻ + WF4Cl → WF3Cl⁻ + F", "ωB97M-V": 2.4, "PBE0-D3(BJ)": 2.6, "r²SCAN-D4": 2.91, "B2GP-PLYP-D3(BJ)": 2.52, "CCSD(T)": 2.35}, {"member": "e⁻ + WF5Cl → WF4Cl⁻ + F", "note": "CCSD(T) is unsure, since its triples move it by 0.72 eV for this value.", "ωB97M-V": 1.85, "PBE0-D3(BJ)": 2.1, "r²SCAN-D4": 2.79, "B2GP-PLYP-D3(BJ)": 2.17, "CCSD(T)": 1.96}], "agreement": {"margin": 0.05, "all methods": {"on_each_member's_sign": {"agree": 5, "disagree": 0}, "on_each_pair's_order": {"agree": 8, "disagree": 0, "too_close_to_tell": 2}}, "PBE0-D3(BJ) against ωB97M-V": {"on_each_member's_sign": {"agree": 5, "disagree": 0}, "on_each_pair's_order": {"agree": 9, "disagree": 0, "too_close_to_tell": 1}, "mean_difference": 0.064, "mean_absolute_difference_as_percent_of_the_mean_size": 6.2, "mean_absolute_difference_in_changes_between_members_as_percent_of_their_mean_size": 19.5}, "r²SCAN-D4 against ωB97M-V": {"on_each_member's_sign": {"agree": 5, "disagree": 0}, "on_each_pair's_order": {"agree": 8, "disagree": 0, "too_close_to_tell": 2}, "mean_difference": 0.42, "mean_absolute_difference_as_percent_of_the_mean_size": 14.8, "mean_absolute_difference_in_changes_between_members_as_percent_of_their_mean_size": 36.0}, "B2GP-PLYP-D3(BJ) against ωB97M-V": {"on_each_member's_sign": {"agree": 5, "disagree": 0}, "on_each_pair's_order": {"agree": 9, "disagree": 0, "too_close_to_tell": 1}, "mean_difference": 0.118, "mean_absolute_difference_as_percent_of_the_mean_size": 3.6, "mean_absolute_difference_in_changes_between_members_as_percent_of_their_mean_size": 10.4}, "CCSD(T) against ωB97M-V": {"on_each_member's_sign": {"agree": 5, "disagree": 0}, "on_each_pair's_order": {"agree": 9, "disagree": 0, "too_close_to_tell": 1}, "mean_difference": -0.048, "mean_absolute_difference_as_percent_of_the_mean_size": 2.8, "mean_absolute_difference_in_changes_between_members_as_percent_of_their_mean_size": 10.2}}}]}